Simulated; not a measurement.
{"formula": "MgAl2TiO6", "space_group": "R3", "property": "point defect", "of": {"defect": "Mg on Al's site", "site": ["Al", "3a", 0, 0, 0.7088]}, "method": {"name": "r²SCAN supercell at one k-point, searched from several starting structures in PBEsol, corrected for its size, and set against HSE06's band edges", "program": "VASP 6.6.1, with our DFT code for the band edges and the permittivity, and pydefect 0.10.1 for the correction", "known_error": "This sort of defect wasn't checked systematically, but donors' levels deeper than 0.1 eV were 0.4 eV from measured ones on average, and anion vacancies' 0.6 eV, and localised holes were up to 0.8 eV too deep; formation energies were 0.5 eV off for Schottky and Frenkel pairs, nearly all in halides, and a like calculation of neutral oxygen vacancies was 0.8 eV off."}, "notes": ["Charges from +1 to −1 were calculated, in a supercell of 80 atoms whose images lie 9.8 Å apart. There, at one mean-value k-point, away from Γ, VASP relaxed eleven defect structures with PBEsol, and then, with r²SCAN, the best at each charge that the defect held. A relaxation stops, often at its first step in the second functional, once it is predicted to gain under 4 meV more in the first or 8 meV in the second, and that gain is counted. One that runs out of steps may have up to 50 meV left. The size correction (after Kumagai and Oba) uses a static permittivity of 13.8 to 15.0 by axis. Of two sites it is on the one that is lowest at a charge of −1, by 0.29 eV in PBEsol. Its other charges were started only there, and on another site its levels may differ.", "Only the nearest neighbours are listed, so longer bonds may be left out. In such a compound of Ti, HSE06's gap may be too wide as well as too narrow, and the levels' depths err with it. The edges' error also passes into the formation energies of charged states, and of those with a shallow or localised carrier.", "The remaining notes are on the crystal's structure and ground state.", "In a wide-gap oxide of Ti, V, Nb, Ta, Mo or W, the gap in r²SCAN is typically 0 to 15% below the measured edge of absorption, by our tests."], "caution": "Some of these results are doubtful; see the notes after them.", "structure": {"cell": {"a": 4.918, "c": 13.263}, "sites": [["Mg", "3a", 0, 0, 0], ["Al", "3a", 0, 0, 0.2132], ["Al", "3a", 0, 0, 0.7088], ["Ti", "3a", 0, 0, 0.5036], ["O", "9b", 0.03, 0.3474, 0.7814], ["O", "9b", 0.0552, 0.7004, 0.2782]], "relaxed_in": "r²SCAN", "starting_structure": "a calculated one from the Alexandria database"}, "values": {"host_band_gap_eV": 5.24, "stable_charges": [0, -1], "further_charges_may_be_stable": true, "transition_levels": [{"charges": "0/-1", "above_valence_band_eV": 1.25, "below_conduction_band_eV": 3.99, "kind": "hole localised at the defect"}], "formation_energy_with_fermi_level_at_valence_band_top_eV": {"0": 1.74, "-1": 2.99}, "formation_energy_with_fermi_level_in_mid_gap_eV": 0.37, "growth_for_these_energies": {"favours_the_defect": "most", "chemical_potentials_from_elements_at_0_K_eV": {"Mg": -5.14, "Al": -6.62}, "in_equilibrium_with": ["the phases into which the crystal would decompose, in its place", "O₂ gas at 1000 K and 1 bar", "solid Al₂O₃ from the Materials Project", "solid MgAl₂O₄ from the Materials Project"]}, "opposite_growth": {"chemical_potentials_from_elements_at_0_K_eV": {"Mg": -2.44, "Al": -2.57}, "in_equilibrium_with": ["the phases into which the crystal would decompose, in its place", "solid Al₂O₃ from the Materials Project", "solid MgAl₂O₄ from the Materials Project", "solid MgTi₂O₅ from the Materials Project", "solid Mg₁₁Ti₂₅O₆₀ from the Materials Project"], "adds_to_formation_energy_eV": 1.35}, "unpaired_electrons": {"0": 1, "-1": 0}, "capture_of_a_carrier": {"charge_before": 0, "captures": "electron", "zero_phonon_line_eV": 3.99, "relaxation_energy_eV": 1.21, "mean_phonon_energy_meV": 66, "huang_rhys_factor": 18.3, "classical_barrier_to_nonradiative_capture_eV": 1.58, "emission_peak_if_radiative_eV": 2.77, "emission_width_at_300_K_eV": 0.72}}, "ground_state": {"method": "r²SCAN", "program": "our DFT code", "energy_above_hull_meV_per_atom": 46, "magnetic_order": "none"}, "notes_on_the_results": {"notes": ["Aligned by the mean electrostatic potential, HSE06's valence-band top lies 0.80 eV below r²SCAN's, and its conduction-band bottom 0.55 eV above r²SCAN's, whose gap is 3.89 eV with the supercell's settings. Unless it is said below, a deep level stays put while those edges move, so its depth changes by that edge's shift.", "At the level (0/−1) the hole is localised on a single O (one with 1 Al, 2 Mg and 1 Ti neighbours). Its energy is taken from the orbital that it empties, in the distorted cell with that orbital filled, since r²SCAN would spread it out, and moves with the valence-band top from r²SCAN to HSE06. It isn't known whether the defect can turn positive, since no starting structure put a second hole into the first one's distortion.", "At a charge of −1, it has 6 O at 1.99 to 2.08 Å, where Al had 6 O at 1.90 to 1.95 Å. At a charge of 0 the defect has the localised hole. 73% of its orbital is on one O, with 8% on another O nearby. The first O's bond to Al, of 1.81 Å, lengthens by 0.06 Å, its 2 bonds to Mg, of 1.98 to 2.08 Å, lengthen by between 0.04 and 0.13 Å, and its bond to Ti, of 1.98 Å, lengthens by 0.21 Å.", "These energies put the crystal 46 meV per atom above its competing phases of other formulas, so it is taken as level with them, which narrows the chemical potentials' range or fixes them.", "At a charge of 0 the defect can capture an electron from the conduction-band bottom, which frees 3.99 eV. The atoms then move, by 1.7 amu^½ Å in mass-weighted distance, and give 1.21 eV to phonons, so the emission peaks at 2.77 eV. Of that relaxation, 0.37 eV is the correction for the cell's size, mostly for the ions' polarisation beyond it. The motion and its forces are only those within the cell. By the forces that set off that motion, the phonons' mean energy is 66 meV, and so the Huang–Rhys factor is 18. That makes the band 0.67 eV wide at half its height in the cold, and 0.72 eV at 300 K. The two states' parabolas cross 1.6 eV up, which is the classical barrier to capture without light. Any error in HSE06's gap passes into these energies. Stiff modes rule the phonons' mean energy, so the Huang–Rhys factor is a lower bound. The electron is taken from its band's edge, though by this method it first traps itself in this crystal, by 0.86 eV, which would lower the zero-phonon line by as much. In our tests in GaN, this method's emission peaks were 0.15 to 0.9 eV too low.", "By this method a hole also traps itself in the perfect crystal, by 0.71 eV, so no more than the rest of its depth binds it to the defect.", "With the Fermi level at the valence-band top, the formation energy is 3.00 eV at a charge of +1. By these runs that charge is never stable, and in a larger cell the defect may not keep it.", "O₂ is taken as no richer than at 1000 K and 1 bar, and all else is at 0 K. With the Fermi level less than 2.25 eV below the conduction-band bottom its energy is below zero, so it would form until it had pushed the Fermi level back."]}, "run_times": {"this_property": ["Our DFT code, r²SCAN single point (10 atoms, 100 k-points): 6 s on 4 vCPUs (Intel Xeon).", "Our DFT code, HSE06 single point with band energies (10 atoms, 4×4×4 k-mesh, bands at 2 k-points): 18 s on 16 vCPUs (Intel Xeon).", "Our DFT code, r²SCAN single point with band energies (10 atoms, 6×6×6 k-mesh, bands at 4 k-points): 11 s on 4 vCPUs (Intel Xeon).", "Our DFT code, r²SCAN DFPT Γ-point phonons, permittivity and Born charges with their ground state (10 atoms, 100 k-points, further k-points of its own for the field's response): 15 s on 16 vCPUs (Intel Xeon).", "pydefect, finite-size charge corrections, 14 runs: 2 to 3 s each on 4 vCPUs (AMD EPYC), summing to 32 s.", "Its runs, timed or not, include those on the perfect crystal, and any on an element, but not those behind its hull of competing phases."]}}